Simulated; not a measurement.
{"formula": "LaSn2", "space_group": "Cmmm", "property": "phonon spectrum", "method": {"name": "harmonic phonons by finite displacements in r²SCAN", "program": "The DFT code for the forces and phonopy 4.13 for the interpolation, with our own scripts for the force constants and sums", "known_error": "In our tests on crystals that r²SCAN makes metals without moments, the entropy at 298 K was typically 2% from the measured one and at worst 13% too low (13 crystals), the highest optical frequency at Γ, without any longitudinal shift, typically 4% and at worst 14% (14), and the zone's boundary wasn't tested."}, "notes": ["The force constants are from frozen waves at 13 distinct wavevectors, on a superlattice that is at least 12 Å across.", "The electrons are smeared by 0.15 eV, which weakens any anomaly that comes from the Fermi surface.", "The sums over the modes are given whether or not the crystal survives to each temperature, and leave out anharmonicity, thermal expansion and the electrons' part.", "The k-points can move a metal's low modes far: in our tests a denser mesh raised one by half in one metal, and made a large imaginary one real in another.", "An instability that the Fermi surface causes between the calculated wavevectors could be missed, as could a weak one to a uniform strain.", "The Debye temperature is that of a Debye spectrum with the same mean frequency, and can lie far from the usual one, which rests on the sound waves.", "The dispersion's lines are in the reciprocal axes of the conventional cell, and run from Γ up to the wave that doubles the primitive cell. A point with * is interpolated, which is least sure for the lowest branches, and can make a real mode imaginary.", "Wavevectors q are in the reciprocal axes of the conventional cell. After ≡ comes the shortest equivalent one.", "The values leave out spin–orbit coupling."], "values": {"has_imaginary_modes": false, "highest_frequency_cm-1": 158, "optical_frequencies_at_gamma_cm-1": [45, 52, 65, 71, 84, 92, 101, 102, 106, 120, 127, 136, 138, 150, 156], "frequencies_at_zone_boundary_cm-1": {"q = (1/2, 1/2, 1/2)": [25, 55, 55, 58, 62, 70, 76, 77, 88, 97, 101, 104, 105, 133, 136, 145, 145, 145], "q = (0, 0, 1/2)": [29, 65, 66, 72, 75, 79, 80, 86, 104, 109, 112, 116, 118, 125, 127, 139, 140, 145], "q = (1, 0, 1/2) ≡ (0, 1, 1/2)": [37, 60, 66, 75, 82, 83, 84, 86, 104, 107, 107, 109, 117, 124, 133, 137, 144, 145], "q = (1, 0, 0) ≡ (0, 1, 0)": [37, 38, 41, 43, 46, 46, 57, 67, 85, 104, 105, 112, 126, 126, 136, 138, 145, 158], "q = (1/2, 1/2, 0)": [50, 51, 65, 70, 74, 77, 80, 84, 98, 101, 112, 118, 119, 128, 128, 132, 140, 146]}, "dispersion_cm-1": {"(ζ, 0, 0)": {"ζ = 0": [0, 0, 0, 45, 52, 65, 71, 84, 92, 101, 101, 106, 120, 127, 136, 138, 150, 156], "ζ = 1/4*": [34, 50, 51, 56, 65, 75, 82, 83, 87, 90, 106, 110, 121, 127, 131, 141, 145, 148], "ζ = 1/2": [49, 51, 67, 67, 75, 77, 80, 84, 96, 102, 113, 118, 118, 127, 129, 132, 140, 145], "ζ = 3/4*": [24, 46, 56, 60, 63, 75, 77, 84, 84, 101, 101, 103, 123, 136, 136, 136, 138, 148], "ζ = 1": [37, 38, 41, 43, 46, 46, 57, 67, 85, 104, 105, 112, 126, 126, 136, 138, 145, 158]}, "(0, ζ, 0)": {"ζ = 0": [0, 0, 0, 45, 52, 65, 71, 84, 92, 101, 101, 106, 120, 127, 136, 138, 150, 156], "ζ = 1/4*": [11, 11, 13, 45, 52, 64, 69, 84, 87, 102, 106, 106, 119, 128, 137, 138, 149, 156], "ζ = 1/2": [21, 22, 26, 45, 50, 59, 64, 79, 85, 103, 106, 114, 116, 130, 135, 138, 148, 157], "ζ = 3/4*": [30, 33, 37, 43, 48, 53, 59, 71, 85, 104, 105, 113, 120, 131, 134, 138, 146, 157], "ζ = 1": [37, 38, 41, 43, 46, 46, 57, 67, 85, 104, 105, 112, 126, 126, 136, 138, 145, 158]}, "(0, 0, ζ)": {"ζ = 0": [0, 0, 0, 45, 52, 65, 71, 84, 92, 101, 101, 106, 120, 127, 136, 138, 150, 156], "ζ = 1/8*": [19, 23, 32, 49, 57, 58, 76, 87, 93, 96, 101, 111, 123, 126, 135, 139, 148, 155], "ζ = 1/4*": [32, 45, 53, 53, 65, 66, 78, 85, 95, 99, 104, 112, 125, 130, 133, 139, 141, 151], "ζ = 3/8*": [31, 60, 62, 64, 74, 75, 79, 94, 94, 102, 112, 113, 124, 129, 130, 137, 140, 147], "ζ = 1/2": [29, 65, 66, 72, 75, 79, 80, 86, 104, 109, 112, 116, 118, 125, 127, 139, 140, 145]}}, "density_of_states": {"bin_width_cm-1": 10, "percent_of_modes": [0, 0, 1, 4, 5, 8, 10, 11, 7, 7, 9, 8, 8, 11, 9, 2]}, "mean_frequency_cm-1": 95, "mean_frequency_by_element_cm-1": {"La": 106, "Sn": 90}, "debye_temperature_of_the_mean_frequency_K": 183, "widest_gap_cm-1": 0, "zero_point_energy_meV_per_atom": 17.7, "vibrational_free_energy_meV_per_atom": {"50 K": 16, "100 K": 8, "200 K": -22, "298 K": -65, "600 K": -241, "1000 K": -534}, "vibrational_entropy_J_per_K_mol_atoms": {"50 K": 8.6, "100 K": 21.1, "200 K": 36.8, "298 K": 46.5, "600 K": 63.8, "1000 K": 76.5}, "isochoric_heat_capacity_J_per_K_mol_atoms": {"50 K": 14.0, "100 K": 21.1, "200 K": 23.9, "298 K": 24.5, "600 K": 24.8, "1000 K": 24.9}, "isochoric_specific_heat_at_298_K_J_per_g_K": 0.195, "mean_on_site_force_constant_N_per_m": {"La": 100, "Sn": 65}, "rms_displacement_along_one_axis_at_298_K_Å": {"La": 0.09, "Sn": 0.116}, "rms_displacement_along_one_axis_at_0_K_Å": {"La": 0.036, "Sn": 0.043}, "rms_displacement_by_axis_at_298_K_Å": {"La": {"a": 0.088, "b": 0.094, "c": 0.086}, "Sn": {"a": 0.106, "b": 0.13, "c": 0.11}}}, "structure": {"cell": {"a": 4.518, "b": 16.908, "c": 4.665}, "sites": [["La", "4i", 0, 0.3575, 0], ["Sn", "2a", 0, 0, 0], ["Sn", "2c", 0.5, 0, 0.5], ["Sn", "4j", 0, 0.1919, 0.5]], "relaxed_in": "r²SCAN", "starting_structure": "a calculated one from the Materials Project"}, "ground_state": {"method": "r²SCAN", "program": "dft", "energy_above_hull_meV_per_atom": 15, "magnetic_order": "none"}, "notes_on_the_results": {"notes": ["The zone's boundary is listed only where a wave doubles the cell. The softest mode there has 100% of its kinetic energy on Sn. Sn moves furthest.", "The spectrum has no gap wider than 6 cm⁻¹."]}, "run_times": {"this_property": ["r²SCAN single point, 63 runs: from 17 s (6 atoms, 512 k-points) to 5.3 min (48 atoms, 64 k-points) on 16 vCPUs, summing to 1.8 h.", "phonopy, phonon spectrum and thermal properties from given force constants (6 atoms): 1 s on 4 vCPUs (Intel Xeon).", "phonopy, phonon density of states from given force constants (6 atoms): 1 s on 4 vCPUs (Intel Xeon).", "phonopy, phonon dispersion from given force constants (6 atoms): 1 s on 4 vCPUs (Intel Xeon).", "Together these used 29 vCPU-hours."]}}